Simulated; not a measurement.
{"title": "Cl• breaking the Si–N back bond of (*N)₃SiF, from the Si side, on amorphous Si₃N₄ with 4.3 F and 4.3 NH per nm², at site 1", "sort": "a radical's attack on a back bond", "process": "chemical etching, by neutral molecules or atoms in a vacuum, with no ions, light or solvent", "equation": "(*N)₃SiF + Cl(g) → (*N)₂SiClF + *N•", "notation": "A star marks an atom that is bound to the rest of the solid, a dot a dangling bond, and (g) one molecule or atom in the gas.", "surface": "amorphous Si₃N₄ with 4.3 F and 4.3 NH per nm². The values are those of this slab's site 1 alone, and a glass's other sites can differ widely, even with the same formula.", "molecules": ["Cl, chlorine atom"], "series": [{"series": "A radical breaks one of a surface atom's bonds (the surface: amorphous Si₃N₄ with 4.3 F and 4.3 NH per nm²; the site: 1; the bond: to *N (a back bond); the atom's end groups: F; the atom's bonds to the solid: 3; the atom that the radical attacks: the reacting one)", "what_changes": "the etchant", "here": "Cl"}, {"series": "A radical breaks one of a surface atom's bonds (the etchant: Cl; the atom's end groups: F; the atom's bonds to the solid: 3; the atom that the radical attacks: the reacting one; the kind of bond: one to the solid)", "what_changes": "the surface and its site", "here": "amorphous Si₃N₄ with 4.3 F and 4.3 NH per nm²; site 1; (*N)₃SiF; bond to *N (a back bond)"}, {"series": "A radical breaks one of a surface atom's bonds (the etchant: Cl; the surface: amorphous Si₃N₄ with 4.3 F and 4.3 NH per nm²; the site: 1; the atom's end groups at first: F; the atom that the radical attacks: the reacting one; the kind of bond: one to the solid; the earlier steps' gas: HF)", "what_changes": "the number of earlier steps on that atom", "here": "0, (*N)₃SiF, bond to *N (a back bond)"}], "method": {"slab": "The slab was cut from a glass that learned NEP potentials quenched from the melt, and that r²SCAN+rVV10 relaxed to zero stress. Its lower part is held, and the cut bonds there are capped with H. The learned PET-MAD-S 1.6 annealed both the glass and the slab's top, and r²SCAN+rVV10 then chose among several forms. For this record DFT relaxed all but the 39 held atoms of the slab's 95 (Si₃₁N₄₁H₁₈F₅), in a periodic cell of 10.73 by 10.87 Å at 87° (1.16 nm²) that is 25 Å high. The cell's sides and the held atoms' places were set beforehand, with our DFT code, another plane-wave PAW code.", "dft": "Plane-wave PAW DFT in VASP 6.6.1, with a cutoff of 500 eV, the Γ point alone, Gaussian smearing of 0.01 eV and a dipole correction. Each gas is one molecule in a box, at the same cutoff. The PAW datasets are VASP's Cl_h, F_GW_new, H_GW, N_GW_new and Si, whose projectors are applied in real space on slabs. Structures were converged on r²SCAN+rVV10's own forces, to 0.03 eV/Å unless a doubt says otherwise, by our optimiser, in which a learned potential only chooses the next point. Each energy is then a single point from a fresh start, with its total moment held at a whole number. Where a closed shell on a slab had orbitals that polarise easily, or a narrow gap, a start with opposed moments was tried too, and a triplet if that won, if the gap was narrow or, in r²SCAN+rVV10, if one atom had filled and empty levels close together. A molecule with a small gap was tried at other total moments. Other methods began from r²SCAN+rVV10's moments, and on a slab kept an open shell's total. The lowest state is given, and that search can miss a lower one. The values in HSE06-D3(BJ), rev-vdW-DF2 and RPBE are such single points on r²SCAN+rVV10's structures, and not those methods' own minima or saddles. RPBE has no dispersion term, so can put a state that dispersion binds, as it does a large adsorbed molecule, far too high. Short launches in RPBE start each run, seed its spins, and print the charges of r²SCAN+rVV10's orbitals, which they then hold still. Their energies and forces, of which VASP can warn, aren't used. HSE06's exact exchange is on VASP's coarser grid (PRECFOCK = Fast), which by an estimate puts about 1% of such cases off by 0.02 to 0.05 eV, or over 10% of a small value.", "search": "Paths were searched with the potential PET-MAD (PET-MAD-S 1.6, learned from r²SCAN without spin), with D3(BJ) added. From 3 choices of reacting atoms it relaxed 80 poses with the bonds half made, tried to climb from 3 of them to saddles, and drove the bonds from 26 other starts, and found 0 paths. The lowest paths, if any, were then tried in DFT. Each saddle has a negative curvature in DFT, and was followed down on both sides. A lower path, or another reaction altogether, may exist. Any barrier between the gas and the path's start wasn't searched for in DFT. Beside those counts, a second search from 23 new starts, with another learned potential, offered DFT two further paths. Paths that begin after some other reaction were refused. That was so for 15 of the first search's tries, so another reaction may come first. The lowest product was also sought by a second search, from new starts. Products with no other broken bond were also sought from every side of the bond. The searches for paths gave DFT none of this step. In a further try DFT led the etchant to the bond along 5 open lines, which PET-MAD had helped to choose. On a line, one of the etchant's atoms was held near points 0.2 Å apart while the rest relaxed roughly, and was then let go. Saddles were sought freely from the humps of any line that ended as asked. Of 5 starts, 2 gave the step's new bonds with no other change, and 2 took the etchant to another atom or bond. The path that is given came from that try.", "zero_point_terms": "They are harmonic, from the vibrations of 8 atoms at and around the reacting bonds, with all the others held. DFT's are from central differences of 0.03 Å, which soften the turning of an X–H, so that a free H₂'s or HF's reads up to about 200i cm⁻¹. "}, "known_errors": ["For five abstractions of H from silanes and germane by H or Br atoms in the gas, whose measured activation energies are 0.03 to 0.22 eV, r²SCAN+rVV10 and HSE06-D3(BJ) gave no barrier, and CCSD(T) on r²SCAN+rVV10's paths was 67% too low, so all missed our mark. The highest step of one atom's removal didn't predict the measured activation energies of eight whole etches of Si and SiO₂, and missed our mark. Three of those, all by halogens or their atoms, had a stage for which no path to a stable product was found, and the other five were off by 0.8 eV on average (about 80%). These checks, and any counts of repeated searches, are from calculations in our DFT code, another code. The quickest 26 of 28 steps that were searched afresh in both codes had the same sort of outcome, though in one a search found only a part of the path. Their r²SCAN+rVV10 barriers and other energies differed by a mean 0.018 eV (under 2%), and by at most 0.05 eV but for two reaction energies (0.13 and 0.28 eV), whose searches probably found different products. The other 2 weren't compared.", "In a random 44 steps with a whole barrier, a harder search from another seed moved that by a mean 0.04 eV (3%), and lowered no highest saddle by over 0.05 eV, but in two it found only a barrier 0.3 or 0.5 eV (5 or 48%) higher. Of eight with a partial or stray path, it lowered one by 1.05 eV (75% of those barriers' mean). Of 11 with no barrier, it gave a saddle in one. ", "Energies are electronic ones, extrapolated to no smearing, with no zero-point, thermal or entropy terms and no spin–orbit coupling. They hold for this slab and coverage, and the slab's size wasn't varied for this case.", "A radical's barrier depends on the side from which it comes, and even a harder search can miss the best side. "], "doubts": ["Semilocal DFT spreads an unpaired electron too widely, which usually lowers a radical's barriers, and can remove them.", "Spin–orbit coupling is left out. It lowers a free halogen atom more than a bound one, so energies from the gas are too low, slightly for Cl and most for I.", "This is one patch of 1.2 nm² of one glass, whose sites differ from each other and from other patches'. Its top has tetrahedra that share an edge, which may be unusually reactive.", "Some of these results are doubtful; see the notes after them."], "reacting_bonds": {"mechanism_searched": "The radical binds to the reacting Si atom, and the bond parts. An attack on the bond's other atom is another step.", "site_and_mechanism": "directly", "bonds_to_form": ["Si71–Cl96"], "bonds_to_break": ["Si71–N58"]}, "outcome": "One saddle was found on the path. A free etchant may well be drawn to another atom first.", "values": [{"quantity": "barrier", "definition": "The energy of the saddle less that of the path's start.", "eV": {"r²SCAN+rVV10": 0.48, "HSE06-D3(BJ)": 0.64, "rev-vdW-DF2": 0.35, "RPBE": 0.29}, "agreement": "The slab's 3 methods with dispersion span 0.29 eV, or 60% of r²SCAN+rVV10's value.", "zero_point_term_to_add_eV": {"r²SCAN+rVV10": -0.05}}, {"quantity": "saddle's energy from the gas", "definition": "The energy of the saddle less that of the reactants apart. It's negative where the saddle lies below the gas's level.", "eV": {"r²SCAN+rVV10": -0.07, "HSE06-D3(BJ)": 0.23, "rev-vdW-DF2": -0.28, "RPBE": 0.19}, "agreement": "The slab's 3 methods with dispersion disagree on the sign, and span 0.51 eV. RPBE, without dispersion, has the opposite sign to r²SCAN+rVV10.", "zero_point_term_to_add_eV": {"r²SCAN+rVV10": -0.03}}, {"quantity": "reverse barrier", "definition": "The energy of the saddle less that of the path's end.", "eV": {"r²SCAN+rVV10": 1.34, "HSE06-D3(BJ)": 1.45, "rev-vdW-DF2": 1.04, "RPBE": 1.31}, "agreement": "The slab's 3 methods with dispersion span 0.41 eV, or 31% of r²SCAN+rVV10's value.", "zero_point_term_to_add_eV": {"r²SCAN+rVV10": -0.05}}, {"quantity": "adsorption energy", "definition": "The energy of the path's start less that of the reactants apart. It's negative where the gas binds, before it reacts. Only places near the reacting sites were searched.", "eV": {"r²SCAN+rVV10": -0.55, "HSE06-D3(BJ)": -0.41, "rev-vdW-DF2": -0.63, "RPBE": -0.1}, "agreement": "The slab's 3 methods with dispersion agree on the sign, and span 0.22 eV, or 40% of r²SCAN+rVV10's value. RPBE, without dispersion, has the same sign as r²SCAN+rVV10.", "zero_point_term_to_add_eV": {"r²SCAN+rVV10": 0.01}}, {"quantity": "reaction energy", "definition": "The energy of the path's end less that of the reactants apart. It's negative where the step releases energy. The product is the minimum in which this path ends, and may not be the lowest.", "eV": {"r²SCAN+rVV10": -1.41, "HSE06-D3(BJ)": -1.22, "rev-vdW-DF2": -1.32, "RPBE": -1.12}, "agreement": "The slab's 3 methods with dispersion agree on the sign, and span 0.19 eV, or 13% of r²SCAN+rVV10's value. RPBE, without dispersion, has the same sign as r²SCAN+rVV10.", "zero_point_term_to_add_eV": {"r²SCAN+rVV10": 0.02}}], "rate_constants": {"about": "log₁₀ of rates in s⁻¹ over one saddle at one site, by harmonic transition-state theory. Each takes its method's energies, and r²SCAN+rVV10's quantum vibrations of the atoms that the zero-point terms cover, with those under 50 cm⁻¹ raised to that. The spread is that of the methods with dispersion. It isn't the whole error, since tunnelling, other paths, anharmonic motion and the other atoms' entropy are left out. None is given where a barrier is too low for the theory, or from a molecule that the method binds by under 3kT. They haven't been checked against measurements, and aren't rates of growth or etching.", "tables": [{"of": "From the gas over the saddle. It's for a free site and an ideal gas at 1 Torr, and holds while adsorbed molecules mostly desorb again. None is given where they would mostly fill the site.", "rates": [{"celsius": 25, "log10_per_second": {"r²SCAN+rVV10": null, "HSE06-D3(BJ)": 0.7, "rev-vdW-DF2": null, "RPBE": 1.5}}, {"celsius": 250, "log10_per_second": {"r²SCAN+rVV10": null, "HSE06-D3(BJ)": 2.3, "rev-vdW-DF2": null, "RPBE": 2.8}}, {"celsius": 600, "log10_per_second": {"r²SCAN+rVV10": null, "HSE06-D3(BJ)": 3.3, "rev-vdW-DF2": null, "RPBE": 3.5}}]}, {"of": "From the path's start over the saddle. The molecule can desorb instead, so this doesn't rank gases by how readily they react.", "rates": [{"celsius": 25, "log10_per_second": {"r²SCAN+rVV10": 5.3, "HSE06-D3(BJ)": 2.6, "rev-vdW-DF2": 7.4, "RPBE": 8.4}, "spread_in_decades": 4.8}, {"celsius": 250, "log10_per_second": {"r²SCAN+rVV10": 8.6, "HSE06-D3(BJ)": 7.1, "rev-vdW-DF2": 9.8, "RPBE": null}, "spread_in_decades": 2.7}, {"celsius": 600, "log10_per_second": {"r²SCAN+rVV10": 10.4, "HSE06-D3(BJ)": 9.5, "rev-vdW-DF2": 11.1, "RPBE": null}, "spread_in_decades": 1.6}]}, {"of": "Backwards from the path's end over the saddle.", "rates": [{"celsius": 25, "log10_per_second": {"r²SCAN+rVV10": -9.1, "HSE06-D3(BJ)": -10.9, "rev-vdW-DF2": -4.0, "RPBE": -8.5}, "spread_in_decades": 6.9}, {"celsius": 250, "log10_per_second": {"r²SCAN+rVV10": 0.5, "HSE06-D3(BJ)": -0.6, "rev-vdW-DF2": 3.3, "RPBE": 0.8}, "spread_in_decades": 3.9}, {"celsius": 600, "log10_per_second": {"r²SCAN+rVV10": 5.6, "HSE06-D3(BJ)": 4.9, "rev-vdW-DF2": 7.3, "RPBE": 5.8}, "spread_in_decades": 2.4}]}]}, "notes": ["A separate search over sites and conformers found no product of this equation alone that lies more than 0.05 eV below this path's."], "states": {"about": "All of these are r²SCAN+rVV10's, unless a key names another method. An atom's number is its place in the cell, and a bonded neighbour is any atom within about 1.3 times the sum of the covalent radii, which at a saddle can be a mere contact. Energies count from the surface before the step, with any arriving gas far away. An imaginary wavenumber is from DFT's curvature along a direction that the optimiser's model gave, so its size is roughly a lower limit. An atom's moment is that within its Voronoi cell. A slab's gap and edges are those of the whole thin slab at its k-points, surface states and underside included, so they aren't the material's own. The dipole is the whole cell's, and is positive where its positive end is on top. Bader's charges are from VASP's smooth valence density, in basins that critic2 found, and in tests lay up to 0.23 e from those of our DFT code (about 6% of Si's, and 10% of H's). ", "in_order": [{"state": "the surface before the step", "is": "a minimum", "lengths_Å": {"Si71–N58": 1.8}, "bonded_neighbours_Å": {"N58": "Si61 1.74, Si41 1.75, Si71 1.80", "Si71": "F95 1.58, N66 1.73, N70 1.77, N58 1.80"}, "bader_charges_e": {"N58": -2.29, "Si71": 3.12}, "gap_eV": {"r²SCAN+rVV10": 4.04, "HSE06-D3(BJ)": 4.97}, "band_edges_from_the_vacuum_eV": {"r²SCAN+rVV10": {"highest_filled": -6.24, "lowest_empty": -2.2}, "HSE06-D3(BJ)": {"highest_filled": -6.93, "lowest_empty": -1.96}}, "dipole_e_Å": -0.63}, {"state": "the arriving gas", "is": "an atom of Cl", "bonded_neighbours_Å": {"Cl96": "none"}, "bader_charges_e": {"Cl96": 0.0}, "moments_muB": {"molecule": 1.0, "Cl96": 1.0}}, {"state": "the path's start", "is": "a minimum", "energy_eV": -0.55, "lengths_Å": {"Si71–Cl96": 3.27, "Si71–N58": 1.79}, "bonded_neighbours_Å": {"N58": "Si61 1.75, Si41 1.75, Si71 1.79", "Si71": "F95 1.57, N70 1.76, N66 1.77, N58 1.79", "Cl96": "none"}, "bader_charges_e": {"N58": -2.28, "Si71": 3.12, "Cl96": -0.27}, "moments_muB": {"cell": 1.0, "Cl96": 0.67, "N66": 0.29}, "gap_eV": {"r²SCAN+rVV10": 0.93, "HSE06-D3(BJ)": 1.92}, "dipole_e_Å": -0.89}, {"state": "the saddle", "is": "a saddle", "energy_eV": -0.07, "lengths_Å": {"Si71–Cl96": 2.29, "Si71–N58": 2.02}, "angles_deg": {"N58–Si71–Cl96": 151}, "bonded_neighbours_Å": {"N58": "Si61 1.73, Si41 1.74, Si71 2.02", "Si71": "F95 1.59, N70 1.77, N66 1.81, N58 2.02, Cl96 2.29", "Cl96": "Si71 2.29"}, "bader_charges_e": {"N58": -2.13, "Si71": 3.09, "Cl96": -0.56}, "moments_muB": {"cell": 1.0, "N66": 0.41, "Cl96": 0.28, "N58": 0.17}, "gap_eV": {"r²SCAN+rVV10": 0.41, "HSE06-D3(BJ)": 1.08}, "dipole_e_Å": -0.89}, {"state": "the path's end", "is": "a minimum", "energy_eV": -1.41, "lengths_Å": {"Si71–Cl96": 2.04, "Si71–N58": 3.27}, "bonded_neighbours_Å": {"N58": "Si61 1.68, Si41 1.69", "Si71": "F95 1.58, N70 1.73, N66 1.75, Cl96 2.04", "Cl96": "Si71 2.04"}, "bader_charges_e": {"N58": -1.69, "Si71": 3.11, "Cl96": -0.76}, "moments_muB": {"cell": 1.0, "N58": 0.74}, "gap_eV": {"r²SCAN+rVV10": 0.99, "HSE06-D3(BJ)": 2.0}, "dipole_e_Å": -0.73}]}, "structures": {"about": "Positions in Å of the reacting groups and the atoms that hold them, with the vacuum along +z. The minima and saddles are r²SCAN+rVV10's. The slab is periodic in its plane, so two bonded atoms may be printed a cell apart.", "the path's start": "Si41 10.53 0.25 10.89; N58 10.50 1.36 12.24; Si61 9.43 2.74 12.22; N66 12.93 2.72 12.60; N70 13.06 -0.01 13.31; Si71 11.99 1.38 13.24; F95 11.46 1.73 14.68; Cl96 14.25 3.19 14.75", "the saddle": "Si41 10.54 0.27 10.92; N58 10.54 1.41 12.23; Si61 9.43 2.74 12.23; N66 12.85 2.66 12.48; N70 13.11 -0.08 13.35; Si71 12.11 1.37 13.50; F95 11.07 1.21 14.69; Cl96 13.53 2.39 14.98", "the path's end": "Si41 10.50 0.29 10.87; N58 10.27 1.52 12.00; Si61 9.31 2.88 12.19; N66 13.03 2.66 12.64; N70 13.35 -0.11 13.44; Si71 12.91 1.49 13.93; F95 11.47 1.51 14.58; Cl96 14.18 2.05 15.43"}, "notes_on_the_results": {"doubts": ["One of the potential's lowest adsorbed complexes reacted as DFT relaxed it, by this step or another, so there may be a way with no barrier."]}, "run_times": ["search for the step's paths with the learned potential PET-MAD and D3(BJ), 2 runs (96 atoms): 3,659 to 6,182 s each on 16 vCPUs (AMD EPYC).", "starts for a second search with the learned potential PET-MAD and D3(BJ), 2 runs (96 atoms): 204 to 239 s each on 8 vCPUs (AMD EPYC).", "searches for saddles and their ends with a learned potential, and not DFT, 2 runs (96 atoms): 16 to 44 s each on one shared H100.", "single points on a second search's paths with the learned potential PET-MAD and D3(BJ) (96 atoms): 80 s on 4 vCPUs (AMD EPYC).", "r²SCAN+rVV10 relaxation in VASP, with the learned potential PET-MAD choosing the steps (95 atoms): 328 s on 16 vCPUs (AMD EPYC).", "r²SCAN+rVV10 single point in VASP, after a rough start in RPBE, 15 runs (95 to 96 atoms): 191 to 819 s each on 32 vCPUs (AMD EPYC, Intel Xeon).", "r²SCAN+rVV10 relaxation of a molecule in VASP, with the learned potential PET-MAD choosing the steps (1 atoms): 99 s on 8 vCPUs (AMD EPYC).", "r²SCAN+rVV10 single point of a molecule in VASP, after a rough start in RPBE (1 atoms): 266 s on 8 vCPUs (AMD EPYC).", "r²SCAN+rVV10 search for saddles and their ends in VASP, with the learned potential PET-MAD choosing the steps, 2 runs (96 atoms): 4,592 to 11,471 s each on 32 vCPUs (AMD EPYC).", "r²SCAN+rVV10 relaxation in VASP, with the learned potential PET-MAD choosing the steps, 11 runs (95 to 96 atoms): 179 to 8,104 s each on 32 vCPUs (AMD EPYC, Intel Xeon).", "search for the lowest product with the learned potential PET-MAD and D3(BJ), 2 runs (96 atoms): 242 to 466 s each on 16 vCPUs (AMD EPYC, Intel Xeon).", "rev-vdW-DF2 single point of a molecule in VASP, after a rough start in RPBE (1 atoms): 163 s on 8 vCPUs (Intel Xeon).", "RPBE single point of a molecule in VASP, after a rough start in RPBE (1 atoms): 61 s on 8 vCPUs (Intel Xeon).", "HSE06-D3(BJ) single point of a molecule in VASP, after a rough start in RPBE (1 atoms): 149 s on 8 vCPUs (Intel Xeon).", "rev-vdW-DF2 single point in VASP, after a rough start in RPBE, 7 runs (95 to 96 atoms): 136 to 303 s each on 16 vCPUs (AMD EPYC, Intel Xeon).", "RPBE single point in VASP, after a rough start in RPBE, 7 runs (95 to 96 atoms): 134 to 315 s each on 16 vCPUs (AMD EPYC, Intel Xeon).", "HSE06-D3(BJ) single point in VASP, after a rough start in RPBE, 7 runs (95 to 96 atoms): 242 to 2,284 s each on 32 vCPUs (AMD EPYC, Intel Xeon).", "r²SCAN+rVV10 force constants by finite differences in VASP, 8 runs (95 to 96 atoms): 1,482 to 8,614 s each on 32 vCPUs (AMD EPYC, Intel Xeon).", "r²SCAN+rVV10 force constants by finite differences in VASP (1 atoms): 495 s on 8 vCPUs (Intel Xeon).", "search for open lines to the bond with the learned potential PET-MAD and D3(BJ) (96 atoms): 1,303 s on 16 vCPUs (AMD EPYC).", "r²SCAN+rVV10 search for a direct attack in VASP, with the learned potential PET-MAD choosing the steps, 5 runs (96 atoms): 3,157 to 31,147 s each on 32 vCPUs (AMD EPYC, Intel Xeon).", "first guesses at the step's saddles with the learned potential PET-MAD and D3(BJ) (96 atoms): 208 s on 16 vCPUs (Intel Xeon).", "relaxations with a learned potential, and not DFT (96 atoms): 27 s on one shared H100.", "checks of the proposed structures with the learned potential PET-MAD and D3(BJ) (96 atoms): 32 s on 8 vCPUs (AMD EPYC).", "search for an intact product with the learned potential PET-MAD and D3(BJ) (96 atoms): 519 s on 16 vCPUs (Intel Xeon)."]}